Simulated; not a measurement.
{"formula": "KCuPuTe3", "space_group": "Cmcm", "property": "electric field gradients and quadrupole couplings", "method": {"name": "r²SCAN+rVV10", "program": "dft", "known_error": "In our tests on 74 crystals, none a known magnet or with a U, 83 quadrupole couplings lay typically 10% from the measured ones, but small ones can be far off, and in four salts with nearly degenerate d orbitals Fe's Mössbauer splittings were mostly 1.6 to 3 times too large."}, "notes": ["The gradients are for atoms at rest. Vzz is the tensor's principal value of largest size. A coupling is the size of eQVzz/h, for the isotope's tabulated quadrupole moment Q (Stone, IAEA, INDC(NDS)-0833, 2021). A site's number counts its element's sites in the structure's order.", "Spin–orbit coupling is left out, which can move the gradients at and beside Pu and Te. In our tests it moved some heavy elements' by next to nothing, and Bi's in Bi₂Se₃ by over half.", "The gradients are those of the magnetic state, whose order, uneven filling of the orbitals or slight distortion can give a site a gradient or an asymmetry that the structure's symmetry forbids. Where it makes a site's atoms differ, the largest is given. An NQR line leaves out the hyperfine field of that order, which would split it.", "The remaining notes are on the crystal's structure and ground state.", "A partly filled 5f shell has several states in r²SCAN, and a calculation can end in one that is up to 0.1 eV per atom above the lowest, with another gap and another ranking of the magnetic orders.", "The ground state's band edges weren't searched for again with spin–orbit coupling, so its gap with that may be too wide. The ground state's two gaps alone don't show whether spin–orbit coupling has inverted the bands.", "r²SCAN+rVV10 can choose the wrong magnetic order, or give one to a crystal that really has none."], "caution": "The crystal's structure or ground state is in some doubt; see the notes after the results.", "structure": {"cell": {"a": 4.365, "b": 15.191, "c": 11.369}, "sites": [["K", "4c", 0, 0.2518, 0.25], ["Cu", "4c", 0, 0.5325, 0.25], ["Pu", "4a", 0, 0, 0], ["Te", "4c", 0, 0.9317, 0.25], ["Te", "8f", 0, 0.3682, 0.564]], "relaxed_in": "r²SCAN+rVV10", "starting_structure": "a calculated one from the Open Quantum Materials Database"}, "values": {"sites": {"K": {"Vzz_1e21_V_per_m2": 0.29, "asymmetry": 0.26, "isotope": "39K", "quadrupole_coupling_size_MHz": 0.429, "highest_NQR_line_MHz": 0.217}, "Cu": {"Vzz_1e21_V_per_m2": -0.11, "asymmetry": 0.06, "Vzz_axis": "along a", "isotope": "63Cu", "quadrupole_coupling_size_MHz": 0.586, "highest_NQR_line_MHz": 0.293}, "Pu": {"Vzz_1e21_V_per_m2": null}, "Te1": {"Vzz_1e21_V_per_m2": 15.8, "asymmetry": 0.56}, "Te2": {"Vzz_1e21_V_per_m2": 13.5, "asymmetry": 0.19}}}, "ground_state": {"method": "r²SCAN+rVV10", "program": "dft", "energy_above_hull_meV_per_atom": 7, "magnetic_order": "antiferromagnetic"}, "notes_on_the_results": {"notes": ["In 10²¹ V/m², Vzz comes out as −11.9 (asymmetry 0.68) at Pu. That isn't given as a value, since the f shell may be partly filled, and this calculation can't be relied on for which of its orbitals are filled.", "By Löwdin's projections, Cu's d orbitals hold 9.76 electrons, and dxy + dx²−y² − (dxz + dyz)/2 − dz² is −0.02, with z along the axis of Vzz. These counts move charge from anions to cations, so they compare only between sites with like neighbours, and to about 0.03 electron. A positive imbalance makes Vzz more positive, but uneven p orbitals, which aren't counted, often outweigh it.", "The remaining notes are on the crystal's structure and ground state.", "The ground state's moments on plutonium are the spins alone, without the orbital moments that spin–orbit coupling brings. The real moments on plutonium, and their order, may be quite different, or they may vanish.", "In r²SCAN+rVV10, a gap as narrow as this crystal's is often half the real one, or less."]}, "run_times": {"this_property": ["r²SCAN+rVV10 single point with electric field gradients, with its SCF unconverged (24 atoms, 144 k-points, spin-polarised): 15 min on 16 vCPUs (Intel Xeon).", "r²SCAN+rVV10 single point with electric field gradients (24 atoms, 144 k-points, spin-polarised): 5.1 min on 16 vCPUs (AMD EPYC).", "r²SCAN+rVV10 single point, with its SCF unconverged (24 atoms, 144 k-points, spin-polarised): 18 min on 16 vCPUs (Intel Xeon).", "r²SCAN+rVV10 single point (24 atoms, 144 k-points, spin-polarised): 37 min on 32 vCPUs (Intel Xeon).", "Together these used 30 vCPU-hours."]}}